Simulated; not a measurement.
{"formula": "SrTiO3", "space_group": "Imma", "property": "point defect", "of": {"defect": "Ni on Ti's site"}, "method": {"name": "r²SCAN supercell at one k-point, searched from several starting structures in PBEsol, relaxed in VASP, given its energies by single points in our DFT code, corrected for its size, and set against HSE06's band edges", "program": "VASP 6.6.1 for the supercells' structures, with our DFT code for their energies, our DFT code for the band edges and the permittivity, and pydefect 0.10.1 for the correction", "known_error": "Twenty-nine levels of Ti to Cu, nearly all in tetrahedral semiconductors, were 0.2 eV from measured ones on average, but both in gaps of over 3.5 eV were 0.8 too high; formation energies were 0.5 eV off for Schottky and Frenkel pairs, nearly all in halides, and a like calculation of neutral oxygen vacancies was 0.8 eV off. All those tests but the oxygen vacancies' had VASP's energies for the supercells, and not our DFT code's. The cells weren't relaxed again in our DFT code, which would usually change the energies only slightly. A capture's relaxation and emission peak are more sensitive to that."}, "notes": ["Charges from 0 to −4 were calculated, in a supercell of 60 atoms whose images lie 9.6 Å apart. There, at one mean-value k-point, away from Γ, VASP relaxed 24 defect structures with PBEsol, and then, with r²SCAN, the best at each charge that the defect held. A relaxation stops, often at its first step in the second functional, once it is predicted to gain under 4 meV more in the first or 8 meV in the second, and that gain is counted. One that runs out of steps may have up to 50 meV left. The size correction (after Kumagai and Oba) uses a static permittivity taken as over 200. In our DFT code's perturbation theory with r²SCAN a polar vibration is imaginary, at 91i cm⁻¹, so the crystal has no static permittivity of its own, and that vibration is taken as real and very soft.", "Only the nearest neighbours are listed, so longer bonds may be left out. In such a compound of Ti, HSE06's gap may be too wide as well as too narrow, and the levels' depths err with it. The edges' error also passes into the formation energies of charged states, and of those with a shallow or localised carrier.", "The remaining notes are on the crystal's structure and ground state.", "The gap in r²SCAN is typically 20 to 30% too narrow, by our tests."], "caution": "Some of these results are doubtful; see the notes after them.", "values": {"host_band_gap_eV": 3.38, "stable_charges": [0, -2], "further_charges_may_be_stable": true, "transition_levels": [{"charges": "0/-2", "above_valence_band_eV": 1.47, "below_conduction_band_eV": 1.91}], "formation_energy_with_fermi_level_at_valence_band_top_eV": {"0": 0.65, "-1": 2.19, "-2": 3.59}, "formation_energy_with_fermi_level_in_mid_gap_eV": 0.21, "growth_for_these_energies": {"favours_the_defect": "most", "chemical_potentials_from_elements_at_0_K_eV": {"Ni": -1.12, "Ti": -8.62}, "in_equilibrium_with": ["solid SrNiO₃ from our own calculations"]}, "unpaired_electrons": {"0": 0, "-2": 2}, "capture_of_a_carrier": {"charge_before": 0, "captures": "electron", "zero_phonon_line_eV": 1.84, "relaxation_energy_eV": 0.94, "mean_phonon_energy_meV": 77, "huang_rhys_factor": 12.1, "classical_barrier_to_nonradiative_capture_eV": 0.22, "emission_peak_if_radiative_eV": 0.91, "emission_width_at_300_K_eV": 0.67}}, "structure": {"cell": {"a": 5.522, "b": 7.805, "c": 5.53}, "sites": [["Sr", "4e", 0, 0.25, 0.5003], ["Ti", "4a", 0, 0, 0], ["O", "4e", 0, 0.25, 0.0228], ["O", "8g", 0.25, 0.5115, 0.25]], "relaxed_in": "r²SCAN", "starting_structure": "a calculated one from the Open Quantum Materials Database"}, "ground_state": {"method": "r²SCAN", "program": "our DFT code", "energy_above_hull_meV_per_atom": 0, "magnetic_order": "none"}, "notes_on_the_results": {"notes": ["By its imaginary polar vibration the perfect crystal would distort at 0 K, and these numbers are for the undistorted form.", "Aligned by the mean electrostatic potential, HSE06's valence-band top lies 0.70 eV below r²SCAN's, and its conduction-band bottom 0.40 eV above r²SCAN's, whose gap is 2.28 eV with the supercell's settings. Unless it is said below, a deep level stays put while those edges move, so its depth changes by that edge's shift.", "The formation energies and levels are from single points in our DFT code with r²SCAN, at the same k-point, on the structures that VASP relaxed: the perfect cell's and the defect's at charges of 0, −1, −2 and −4. The elements' energies are our DFT code's too, as the chemical potentials are. The structures, the spins, the orbitals that decide which states count and the relaxation that follows a capture are VASP's. So are r²SCAN's own gap and band edges above.", "The level (0/−2) takes more than one electron at once, but there the charge −1 lies 0.07 eV higher, so near that a negative U isn't shown.", "At a charge of −2, with two unpaired electrons and 80% of the atoms' spin on one Ni, it has 6 O at 2.03 Å, where Ti had 6 O at 1.96 Å. At a charge of 0, it has 6 O at 1.91 Å, where Ti had 6 O at 1.96 Å.", "At a charge of 0 the defect can capture an electron from the conduction-band bottom, which frees 1.84 eV. The atoms then move, by 1.6 amu^½ Å in mass-weighted distance, and give 0.94 eV to phonons, so the emission peaks at 0.91 eV. Of that relaxation, 0.37 eV is the correction for the cell's size, mostly for the ions' polarisation beyond it. The motion and its forces are only those within the cell. By the forces that set off that motion, the phonons' mean energy is 77 meV, and so the Huang–Rhys factor is 12. That makes the band 0.63 eV wide at half its height in the cold, and 0.67 eV at 300 K. The two states' parabolas cross 0.22 eV up, which is the classical barrier to capture without light. Any error in HSE06's gap passes into these energies. This capture is at the level (0/−1), 1.54 eV above the valence-band top and 1.84 eV below the conduction-band bottom. That isn't among the levels above, since the state at a charge of −1 misses being stable by 0.07 eV where it comes nearest. In that state, with one unpaired electron and 73% of the atoms' spin on one Ni, it has 6 O at 1.91 to 2.04 Å, where Ti had 6 O at 1.96 Å. Stiff modes rule the phonons' mean energy, so the Huang–Rhys factor is a lower bound. This isn't the light of a transition within Ni's own d or f shells, which wasn't calculated. In our tests in GaN, this method's emission peaks were 0.15 to 0.9 eV too low.", "Where Ni has a partly filled d or f shell, its levels are less sure, since r²SCAN misplaces such a shell. At a charge of −4 a state with four unpaired electrons lay lowest in PBEsol, but had some of its charge in a band. So the one that was kept, with no unpaired electrons, may be an excited state, and that charge more stable than it seems. No run was made at a positive charge, since the search stops where PBEsol shows no level of the defect's own for more holes, so such a state isn't ruled out.", "With the Fermi level at the valence-band top, the formation energy is 11.80 eV at a charge of −4. By these runs that charge is never stable, and in a larger cell the defect may not keep it.", "O₂ is taken as no richer than at 1000 K and 1 bar, and all else is at 0 K. With the Fermi level less than 1.59 eV below the conduction-band bottom its energy is below zero, so it would form until it had pushed the Fermi level back.", "The remaining notes are on the crystal's structure and ground state.", "The crystal's relaxation began in space group Pnma with 20 atoms in the primitive cell, and ended within 0.03 Å of the higher symmetry of space group Imma."]}, "run_times": {"this_property": ["Our DFT code, r²SCAN single point, 2 runs (10 atoms): 5 s (4×4×4 k-mesh) and 11 s (300 k-points) on 4 vCPUs (Intel Xeon).", "Our DFT code, HSE06 single point with band energies (10 atoms, 4×4×4 k-mesh, bands at 4 k-points): 26 s on 16 vCPUs (Intel Xeon).", "Our DFT code, r²SCAN single point with band energies (10 atoms, 6×6×6 k-mesh, bands at 4 k-points): 8 s on 4 vCPUs (Intel Xeon).", "Our DFT code, r²SCAN DFPT Γ-point phonons, permittivity and Born charges with their ground state (10 atoms, 5×5×5 k-mesh, further k-points of its own for the field's response): 18 s on 16 vCPUs (AMD EPYC).", "pydefect, finite-size charge corrections, 27 runs: 2 to 4 s each on 4 vCPUs, summing to 66 s.", "Our DFT code, r²SCAN single point, 5 runs (60 atoms, 1 k-point): from 27 s to 77 s (spin-polarised, charged cell) on 4 vCPUs (Intel Xeon), summing to 4.4 min.", "Its runs, timed or not, include those on the perfect crystal, and any on an element, but not those behind its hull of competing phases."]}}